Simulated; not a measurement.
{"formula": "FeCo3Si4", "space_group": "R3", "property": "surface energy and work function", "of": {"face": "(1 0 -1 1)", "terminations": ["CoSi, with CoSi at 0.88 Å and Co at 2.14 Å beneath it as cut", "FeSi, with Si at 0.84 Å beneath it as cut"]}, "method": {"name": "r²SCAN on a slab", "program": "dft"}, "notes": ["The cut breaks 20.6 Co–Si (2.28 to 2.46 Å), 15.5 Fe–Co (2.70 to 2.74 Å), 10.3 Fe–Si (2.26 to 2.32 Å) and 5.2 Co–Co (2.71 to 2.74 Å) bonds per nm², for the two new faces together.", "The slab's two sides differ, so its energy and stress are their means, and any pair of numbers is in the order of the terminations.", "The slab is bare and stoichiometric. A learned potential (PET-OMat) chose its cut and starting positions, from which r²SCAN relaxed it, with its middle held.", "The remaining notes are on the crystal's structure and ground state.", "r²SCAN puts the magnetic metals Cr, Fe and Co too low in energy beside many of their compounds, so one that has been made can seem unstable, most of all where that element is among its competing phases.", "r²SCAN can give a metal moments that are too large, or that the real one lacks, and can choose the wrong order."], "caution": "Some of these results are doubtful; see the notes after them.", "values": {"mean_surface_energy_J_per_m2": null, "work_function_eV": null}, "structure": {"cell": {"a": 6.225, "c": 7.638}, "sites": [["Fe", "3a", 0, 0, 0], ["Co", "9b", 0.0226, 0.7658, 0.4782], ["Si", "3a", 0, 0, 0.7033], ["Si", "9b", 0.1068, 0.3958, 0.9095]], "relaxed_in": "r²SCAN", "starting_structure": "a calculated one from the Open Quantum Materials Database", "slab": {"atoms": 96, "thickness_A": 13.2, "surface_cell": {"a": 6.22, "b": 12.46, "gamma": 90.0}}}, "ground_state": {"method": "r²SCAN", "program": "dft", "energy_above_hull_meV_per_atom": 10, "magnetic_order": "antiferromagnetic"}, "notes_on_the_results": {"notes": ["The slab, or the cell that it's set against, may not have kept the crystal's state of spins and orbitals. So its figures are unreliable, and none is given as a value.", "The remaining notes are on the crystal's structure and ground state.", "In its magnetic order, a distortion shifts atoms by up to 0.02 Å, which is averaged out in the structure that is given."], "on_the_method": {"known_error": "None applies, since it gives no value."}}, "run_times": {"this_property": ["The learned potential PET-OMat, first guess at the structure, which DFT may not use (32 atoms): 10 s on 4 vCPUs (AMD EPYC).", "The learned potential PET-OMat, screening and relaxations of candidate slabs, 6 runs: from 7 s (at most 96 atoms) to 1.7 min (at most 96 atoms, 3 faces) on 16 vCPUs, summing to 5.8 min.", "r²SCAN relaxation in a fixed cell, 4 runs (spin-polarised, cell with vacuum): from 8.1 min (96 atoms, 18 k-points, 5 steps) to 21 min (128 atoms, 18 k-points, 9 steps) on 16 vCPUs (AMD EPYC), summing to 60 min.", "r²SCAN single point, 7 runs (spin-polarised): from 5.9 min (32 atoms, 675 k-points) to 24 min (128 atoms, 36 k-points, cell with vacuum) on 16 vCPUs (AMD EPYC), summing to 88 min.", "Together these used 41 vCPU-hours.", "These runs were for 4 cuts of its faces together."]}}